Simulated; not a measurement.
{"material": "amorphous Si₆₆Ca₃₄ oxynitride with 19% N", "nominal_atomic_percent": {"Ca": 13.51, "N": 11.45, "O": 48.81, "Si": 26.23}, "how_its_cells_were_made": "The learned potential PET-MAD-S 1.6 cooled 6 melts of about 102 atoms (starting temperature 3700 to 4100 K) at 82 to 90 K/ps, with its pressure corrected to DFT's, to 45% of their starting temperature, and then to 300 K in a few ps. VASP, in r²SCAN+rVV10 without spin, then relaxed each glass's atoms and volume at 0 K. Springs kept the hot anions from pairing. So fast a quench leaves more disorder than a real glass has, and the composition may really crystallise or unmix.", "cell": "Number 6 of 6. One cell's values scatter about the glass's.", "atoms_in_the_cell": {"Ca": 13, "N": 12, "O": 49, "Si": 27}, "structure": {"method": "A learned potential's quench, last relaxed in r²SCAN+rVV10 by our DFT code.", "cubic_cell_side_angstrom": 10.94, "positions_angstrom": {"Ca": [[8.74, 8.39, 5.31], [6.96, 4.27, 2.56], [5.51, 0.72, 9.64], [3.4, 6.81, 8.39], [3.48, 3.26, 1.27], [9.16, 0.37, 10.69], [2.18, 1.91, 4.94], [2.2, 9.5, 5.72], [10.69, 2.65, 8.23], [6.31, 4.04, 9.7], [3.26, 5.92, 3.85], [10.07, 0.03, 6.47], [10.2, 7.09, 8.06]], "N": [[1.15, 10.48, 3.06], [1.79, 7.85, 3.71], [8.08, 6.38, 6.96], [9.87, 7.35, 3.55], [9.56, 4.31, 5.62], [1.9, 10.3, 9.23], [10.38, 1.11, 2.19], [7.72, 7.44, 9.49], [6.33, 5.62, 0.54], [1.75, 8.94, 0.81], [9.01, 3.68, 1.66], [1.29, 6.87, 9.72]], "O": [[0.25, 4.47, 0.08], [6.82, 2.23, 8.49], [5.0, 7.97, 0.88], [3.5, 3.87, 4.84], [3.75, 0.27, 4.98], [5.91, 9.94, 5.83], [5.44, 6.38, 3.01], [5.89, 1.59, 6.09], [8.19, 7.35, 1.27], [0.1, 6.62, 5.83], [2.47, 4.56, 9.59], [4.34, 2.84, 10.04], [6.26, 8.32, 7.78], [0.01, 4.9, 8.46], [10.62, 8.97, 9.96], [5.57, 2.35, 1.84], [10.37, 0.31, 8.72], [5.89, 10.54, 1.42], [9.67, 9.49, 1.85], [9.65, 10.27, 4.43], [3.65, 9.49, 2.54], [4.05, 0.62, 8.1], [8.69, 5.22, 10.41], [8.55, 1.89, 6.49], [2.02, 2.26, 2.69], [1.8, 0.73, 0.64], [0.38, 9.1, 7.33], [7.21, 8.29, 3.78], [7.32, 5.63, 4.48], [1.62, 0.53, 6.8], [1.99, 2.09, 8.85], [5.65, 5.81, 8.46], [3.73, 5.52, 1.49], [5.45, 7.31, 5.46], [10.79, 1.9, 5.27], [7.01, 3.91, 6.39], [3.02, 5.99, 6.36], [1.32, 3.99, 6.28], [0.85, 5.29, 4.03], [7.87, 1.14, 1.75], [3.68, 3.61, 7.5], [8.5, 2.45, 3.89], [3.78, 8.63, 7.01], [8.68, 9.22, 7.55], [9.47, 2.65, 10.12], [6.16, 0.59, 3.78], [7.32, 10.27, 9.66], [3.95, 10.24, 10.92], [10.69, 7.19, 1.01]], "Si": [[0.95, 5.23, 9.73], [2.49, 0.61, 8.16], [6.91, 6.72, 8.11], [0.41, 6.94, 4.1], [0.68, 7.92, 10.86], [2.04, 9.07, 2.55], [7.72, 6.47, 10.94], [0.32, 9.89, 8.74], [6.42, 7.02, 4.16], [5.25, 8.62, 6.45], [10.32, 10.47, 3.01], [4.67, 9.5, 1.28], [9.06, 2.18, 2.34], [5.32, 0.38, 5.16], [7.63, 9.02, 8.74], [0.22, 4.97, 5.54], [9.4, 2.63, 5.23], [1.18, 1.04, 2.13], [3.17, 3.21, 8.99], [9.61, 3.97, 0.12], [6.3, 0.97, 2.24], [6.99, 2.36, 6.92], [8.01, 5.1, 5.91], [2.31, 10.29, 10.85], [5.08, 6.38, 1.35], [9.55, 7.83, 2.01], [2.99, 4.41, 6.25]]}}, "density": {"method": "The volume that VASP's r²SCAN+rVV10 gave after the learned potential's quench.", "known_error": "It was 4% from the measured density (root mean square) in 45 oxide glasses and dense films.", "g_per_cm3": 2.83}, "thermal_conductivity": {"method": "Calculated by the harmonic theory of Allen and Feldman, in r²SCAN+rVV10 without spin, by our plane-wave PAW DFT code. That relaxed the cell's atoms again at its volume, to 0.003 eV/Å, and found its force constants by perturbation theory, at 500 eV and Γ. They were interpolated to 4×4×4 wavevectors, with the long-ranged forces of the Born charges. A mode's diffusivity sums its couplings to the others by the heat flux, and we gave that sum's delta function a Gaussian's standard deviation of 1.4 meV, which is four spacings of the lower half of the modes. The modes have Bose–Einstein statistics, and the structure is frozen at every temperature. Anharmonicity, the long free paths of sound waves, any electrons' heat and a film's interfaces are left out.", "known_error": "It usually reads low, and it failed its check on films. For about 55 bulk oxide glasses at room temperature, it gave a median 0.8 of the measured value, and 0.65 to 1.1 for eight in ten. About a quarter of those were measured as diffusivities, which we multiplied by our own heat capacities. For 19 oxide and nitride films the median was 0.8 too, but that range was 0.5 to 1.6, and it predicted the changes between one laboratory's films no better than assuming none. In–Zn and In–Ga–Zn oxides read 0.45 to 0.75, and no oxide of Hf or Zr could be checked. Other temperatures are nearly unchecked, and the cold values can be much lower still, as Si₃N₄'s was at 100 K.", "at_300_k_w_per_m_k": 0.898, "along_x_y_and_z_at_300_k_w_per_m_k": [0.795, 0.991, 0.908], "by_temperature_w_per_m_k": {"100 K": 0.453, "150 K": 0.63, "200 K": 0.751, "250 K": 0.835, "300 K": 0.898, "400 K": 0.982, "500 K": 1.03, "600 K": 1.07}}, "dielectric_response": {"method": "Perturbation theory in r²SCAN+rVV10 by our DFT code, on a shifted 2×2×2 mesh, with the ions' part from the harmonic modes at Γ. One soft mode can dominate that part in a cell.", "known_error": "These weren't themselves checked against measurements. In 356 oxide cells both constants were a median 2% above those of a method in VASP, whose static constant erred by about 25% against measured oxides. That one was 1.6 to 1.8 times too high for five of nine films with much La or Zr, and only 0.4 to 0.6 of the four highest measured constants, those of Nb₂O₅, SrTa₂O₆, LaLuO₃ and a bismuth borate.", "electronic_dielectric_constant": 2.86, "static_dielectric_constant": 8.19, "mean_born_charges_e": {"Ca": 2.39, "N": -2.15, "O": -1.81, "Si": 3.1}}, "run_times": ["r²SCAN+rVV10 relaxation, perturbation theory with a field and Allen–Feldman sums in our DFT code (101 atoms): 508 s on 16 vCPUs (AMD EPYC)."]}